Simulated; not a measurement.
{"series": "Ions by the loss of thf from MCl5(thf), in the gas", "what_changes": "the central atom, M", "about": "These values are gathered from the members' own records, and the series may have further members that aren't given here. A pair of members is compared in the methods that have both. The methods disagree on it if two put it in opposite orders, each by more than any stated margin, and it's otherwise too close to tell if one is within that margin. Signs are counted likewise. A percentage is null where the mean size is within the margin. Agreement between methods doesn't show that they're right.", "quantities": [{"quantity": "the threshold at 0 K of dissociative ionisation, in eV", "methods_and_checks": ["A threshold is the least energy that an electron has to bring for the parts at rest, with no barrier or resonance calculated, and a negative one means that the step gives out energy. Single points in PySCF, in a triple-zeta basis with diffuse functions (quadruple zeta for CCSD(T)), on ωB97X-D3(BJ) structures, with a shared spin–orbit shift and, unless the value is vertical, zero-point energy. A member may never have been made. Each ion has the lowest form that any start reached. Other isomers weren't searched for, and may lie lower. The check that follows covers only the members that are marked as within it. On 16 measured thresholds of dissociative ionisation (of halomethanes, three hydrides and three carbonyls), ωB97M-V is off by a mean of 0.25 eV (2.1%), which passes the limit of 3% that was set beforehand, as do its trends."], "members": [{"member": "e⁻ + NbCl5(thf) → NbCl5⁺ + THF + 2 e⁻", "ωB97M-V": 11.21, "PBE0-D3(BJ)": 10.96, "r²SCAN-D4": 10.95, "B2GP-PLYP-D3(BJ)": 11.23}, {"member": "e⁻ + TaCl5(thf) → TaCl5⁺ + THF + 2 e⁻", "ωB97M-V": 11.45, "PBE0-D3(BJ)": 11.18, "r²SCAN-D4": 11.14, "B2GP-PLYP-D3(BJ)": 11.48}, {"member": "e⁻ + MoCl5(thf) → MoCl5⁺ + THF + 2 e⁻", "note": "ωB97M-V lies 0.35 eV outside the other functionals' range for this value, so the main value is unsure. In smaller compounds of transition metals where it did so, CCSD(T) usually lay towards the others.", "ωB97M-V": 10.35, "PBE0-D3(BJ)": 10.01, "r²SCAN-D4": 9.76, "B2GP-PLYP-D3(BJ)": 9.85}, {"member": "e⁻ + WCl5(thf) → WCl5⁺ + THF + 2 e⁻", "note": "ωB97M-V lies 0.33 eV outside the other functionals' range for this value, so the main value is unsure. In smaller compounds of transition metals where it did so, CCSD(T) usually lay towards the others.", "ωB97M-V": 9.92, "PBE0-D3(BJ)": 9.57, "r²SCAN-D4": 9.38, "B2GP-PLYP-D3(BJ)": 9.59}], "agreement": {"margin": 0.05, "all methods": {"on_each_member's_sign": {"agree": 4, "disagree": 0}, "on_each_pair's_order": {"agree": 6, "disagree": 0}}, "PBE0-D3(BJ) against ωB97M-V": {"on_each_member's_sign": {"agree": 4, "disagree": 0}, "on_each_pair's_order": {"agree": 6, "disagree": 0}, "mean_difference": -0.302, "mean_absolute_difference_as_percent_of_the_mean_size": 2.8, "mean_absolute_difference_in_changes_between_members_as_percent_of_their_mean_size": 6.8}, "r²SCAN-D4 against ωB97M-V": {"on_each_member's_sign": {"agree": 4, "disagree": 0}, "on_each_pair's_order": {"agree": 6, "disagree": 0}, "mean_difference": -0.425, "mean_absolute_difference_as_percent_of_the_mean_size": 4.0, "mean_absolute_difference_in_changes_between_members_as_percent_of_their_mean_size": 22.4}, "B2GP-PLYP-D3(BJ) against ωB97M-V": {"on_each_member's_sign": {"agree": 4, "disagree": 0}, "on_each_pair's_order": {"agree": 6, "disagree": 0}, "mean_difference": -0.195, "mean_absolute_difference_as_percent_of_the_mean_size": 2.0, "mean_absolute_difference_in_changes_between_members_as_percent_of_their_mean_size": 35.6}}}, {"quantity": "the threshold at 0 K of dissociative attachment, with the electron on what remains, in eV", "methods_and_checks": ["A threshold is the least energy that an electron has to bring for the parts at rest, with no barrier or resonance calculated, and a negative one means that the step gives out energy. Single points in PySCF, in a triple-zeta basis with diffuse functions (quadruple zeta for CCSD(T)), on ωB97X-D3(BJ) structures, with a shared spin–orbit shift and, unless the value is vertical, zero-point energy. A member may never have been made. Each ion has the lowest form that any start reached. Other isomers weren't searched for, and may lie lower. Thresholds of attachment aren't checked against measurements."], "members": [{"member": "e⁻ + NbCl5(thf) → NbCl5⁻ + THF", "ωB97M-V": -2.4, "PBE0-D3(BJ)": -2.23, "r²SCAN-D4": -2.02, "B2GP-PLYP-D3(BJ)": -1.99}, {"member": "e⁻ + TaCl5(thf) → TaCl5⁻ + THF", "ωB97M-V": -1.58, "PBE0-D3(BJ)": -1.44, "r²SCAN-D4": -1.28, "B2GP-PLYP-D3(BJ)": -1.23}, {"member": "e⁻ + MoCl5(thf) → MoCl5⁻ + THF", "ωB97M-V": -3.5, "PBE0-D3(BJ)": -3.26, "r²SCAN-D4": -3.01, "B2GP-PLYP-D3(BJ)": -3.01}, {"member": "e⁻ + WCl5(thf) → WCl5⁻ + THF", "ωB97M-V": -2.48, "PBE0-D3(BJ)": -2.27, "r²SCAN-D4": -2.07, "B2GP-PLYP-D3(BJ)": -2.09}], "agreement": {"margin": 0.05, "all methods": {"on_each_member's_sign": {"agree": 4, "disagree": 0}, "on_each_pair's_order": {"agree": 5, "disagree": 0, "too_close_to_tell": 1}}, "PBE0-D3(BJ) against ωB97M-V": {"on_each_member's_sign": {"agree": 4, "disagree": 0}, "on_each_pair's_order": {"agree": 5, "disagree": 0, "too_close_to_tell": 1}, "mean_difference": 0.19, "mean_absolute_difference_as_percent_of_the_mean_size": 7.6, "mean_absolute_difference_in_changes_between_members_as_percent_of_their_mean_size": 5.8}, "r²SCAN-D4 against ωB97M-V": {"on_each_member's_sign": {"agree": 4, "disagree": 0}, "on_each_pair's_order": {"agree": 5, "disagree": 0, "too_close_to_tell": 1}, "mean_difference": 0.395, "mean_absolute_difference_as_percent_of_the_mean_size": 15.9, "mean_absolute_difference_in_changes_between_members_as_percent_of_their_mean_size": 10.3}, "B2GP-PLYP-D3(BJ) against ωB97M-V": {"on_each_member's_sign": {"agree": 4, "disagree": 0}, "on_each_pair's_order": {"agree": 6, "disagree": 0}, "mean_difference": 0.41, "mean_absolute_difference_as_percent_of_the_mean_size": 16.5, "mean_absolute_difference_in_changes_between_members_as_percent_of_their_mean_size": 7.5}}}]}